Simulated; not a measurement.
{"formula": "CuC2S2O6F6", "space_group": "P-1", "property": "surface energy and band edges", "of": {"face": "(1 1 1)", "termination": "CS, with OF at 0.21 Å beneath it as cut"}, "method": {"name": "r²SCAN+rVV10 on a slab, with HSE06 for the band edges that are marked so", "program": "dft", "known_error": "Magnets with a gap are untested, and on ten faces of other crystals ionisation energies were on average 0.8 eV too low in r²SCAN and 0.4 eV off in HSE06, and up to 1.7 and 1.1 too low."}, "notes": ["The slab was started in the crystal's magnetic order, and no other was tried at the face.", "Layers, chains or molecules can stay where the learned potential left them, with forces under the limit, so the outer atoms' moves are unsure.", "The moments are sizes, for each element's outermost atoms, however deep those lie. Each is within a sphere whose radius is about 0.4 of its atom's shortest bond, so a change in that bond at the face changes the value by that alone.", "The cut breaks 3.8 C–F (1.33 Å), 3.8 C–S (1.85 Å) and 3.8 S–O (1.47 Å) bonds per nm², for the two new faces together.", "The slab's atoms weren't shaken in DFT, so any distortion that orders the orbitals at the face may have been missed. In our tests with a U on six faces whose ions have a choice of orbitals, shaking lowered two surface energies, by 12 and 23%.", "The slab is bare and stoichiometric. A learned potential (PET-OMat) chose its cut and starting positions, from which r²SCAN+rVV10 relaxed it, with its middle held. A reconstruction may have been missed.", "The remaining notes are on the crystal's structure and ground state.", "r²SCAN binds monovalent Cu in oxides too weakly against divalent Cu and the metal, by about 0.1 eV for each Cu atom in our test against measurement. So it makes Cu₂O unstable against CuO and Cu, though the real one is stable.", "Without a U, the gap in r²SCAN+rVV10 of a compound with moments on an open d shell can be several times too narrow.", "r²SCAN+rVV10 can choose the wrong magnetic order, or give one to a crystal that really has none."], "caution": "Some of these results are doubtful; see the notes after them.", "values": {"surface_energy_J_per_m2": 0.13, "ionisation_energy_eV": 6.69, "electron_affinity_eV": 5.48, "ionisation_energy_hse06_eV": 8.41, "electron_affinity_hse06_eV": 4.32, "gap_at_face_eV": 1.21, "tensile_surface_stress_averaged_over_directions_N_per_m": 0.4, "outer_atoms_move_out_from_slab_middle_A": {"C": -0.66, "S": 0.07}, "moment_within_spheres_of_topmost_atoms_μB": {"Cu": 0.71}, "their_moment_within_spheres_in_the_crystal_μB": {"Cu": 0.74}}, "structure": {"cell": {"a": 4.723, "b": 4.868, "c": 10.525, "alpha": 87.84, "beta": 77.39, "gamma": 61.93}, "sites": [["Cu", "1a", 0, 0, 0], ["C", "2i", 0.4438, 0.7936, 0.336], ["S", "2i", 0.4492, 0.2722, 0.8437], ["O", "2i", 0.1393, 0.2574, 0.8815], ["O", "2i", 0.2747, 0.994, 0.1171], ["O", "2i", 0.4189, 0.5745, 0.869], ["F", "2i", 0.1607, 0.7896, 0.3825], ["F", "2i", 0.3194, 0.4334, 0.6162], ["F", "2i", 0.4133, 0.0675, 0.3706]], "relaxed_in": "r²SCAN+rVV10", "starting_structure": "a measured one from the Crystallography Open Database", "slab": {"atoms": 170, "thickness_A": 20.0, "surface_cell": {"a": 9.87, "b": 10.55, "gamma": 87.2}}}, "ground_state": {"method": "r²SCAN+rVV10", "program": "dft", "energy_above_hull_meV_per_atom": 128, "magnetic_order": "antiferromagnetic"}, "notes_on_the_results": {"notes": ["Relaxing forms new C–O bonds of 1.18 Å.", "It moves F atoms by up to 1.4 Å, so the values are of a face that has rearranged, and may no longer end as it was cut.", "The remaining notes are on the crystal's structure and ground state.", "Its volume ends 6% smaller than in the measured structure from which it began. The calculation leaves out thermal and zero-point expansion."]}, "run_times": {"this_property": ["The learned potential PET-OMat, first guess at the structure, which DFT may not use (34 atoms): 14 s on 4 vCPUs (Intel Xeon).", "The learned potential PET-OMat, screening and relaxations of candidate slabs, 5 runs: from 19 s (at most 96 atoms) to 14 min (at most 200 atoms, 9 faces) on 16 vCPUs (Intel Xeon), summing to 28 min.", "r²SCAN+rVV10 relaxation in a fixed cell, 6 runs (spin-polarised, cell with vacuum): from 67 s (68 atoms, 8 k-points, 7 steps) to 6.7 min (170 atoms, 4 k-points, 9 steps) on 16 vCPUs (Intel Xeon), summing to 20 min.", "r²SCAN+rVV10 single point, 11 runs (spin-polarised): from 12 s (34 atoms, 30 k-points) to 3.5 min (170 atoms, 5 k-points, cell with vacuum) on 16 vCPUs (Intel Xeon), summing to 13 min.", "r²SCAN+rVV10 single point with band energies, 4 runs (spin-polarised): from 11 s (34 atoms, 20 k-points, bands at 1 k-point) to 7.0 min (170 atoms, 5 k-points, bands at 14 k-points, cell with vacuum) on 16 vCPUs (Intel Xeon), summing to 15 min.", "HSE06 single point with band energies (34 atoms, 20 k-points, bands at 4 k-points, spin-polarised): 80 s on 16 vCPUs (AMD EPYC).", "HSE06 single point, 3 runs (spin-polarised, cell with vacuum): from 5.8 min (68 atoms, 6 k-points) to 7.9 min (102 atoms, 3 k-points) on 16 vCPUs (Intel Xeon), summing to 21 min.", "r²SCAN+rVV10 single point (34 atoms, 45 k-points, spin-polarised): 12 s on 16 vCPUs (AMD EPYC).", "Together these used 26 vCPU-hours.", "These runs were for 3 cuts of its faces together."]}}